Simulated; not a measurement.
{"subject": "Diffusion of one Ta adatom at a B step (with a triangular microfacet) of Ru(0001)", "series": ["Adatoms at a B step (with a triangular microfacet) of Ru(0001), in which the adatom changes", "Ta adatoms at a B step (with a triangular microfacet) of metals' close-packed faces, in which the substrate's metal changes"], "substrate": "The cell has Ru₁₀₈ and one adatom, in 8.07 × 19.12 Å at 90°, and is 24.6 Å high. It was cut from the hcp crystal (a = 2.691 Å in PBEsol, and r²SCAN+rVV10's c/a of 1.577), with close-packed rows along x, and its lowest 54 atoms are held. The slab is the vicinal (1 0 -1 8) face, whose straight steps have no kinks and lie only four or five rows apart. The clean slab was relaxed in each semilocal method, also from one random shake, which found nothing lower by over 0.02 eV. No other reconstruction was tried, whatever the real face does.", "method": {"PBEsol": "Plane-wave PAW in the DFT code, with a cutoff of 420 eV (the middle of a smooth one), 4 × 2 k-points shifted off Γ, Gaussian smearing of 0.15 eV extrapolated to zero, and a dipole correction. Sites and saddles were run without spin, unless a test of each found a lower magnetic state. Each site and saddle is converged to 0.03 eV/Å on DFT's own forces, and each saddle's DFT curvature along its path is negative or nearly zero, unless a doubt says otherwise. Forces had an SCF tolerance of 1e-6 eV an atom, which is looser than the default. Each energy had the default, and the program's search for lower electronic states. In a magnetic slab that search keeps the order of the slab's moments.", "r²SCAN+rVV10": "Converged in the same way at its own lattice constant (+0.2%), with a cutoff of 450 eV. Its points began at PBEsol's, and it had no search of its own for other sites or paths.", "RPBE": "Converged in the same way at its own lattice constant (+1.6%), with a cutoff of 420 eV. Its points began at PBEsol's, and it had no search of its own for other sites or paths.", "search": "The learned potential PET-MAD-S v1.6.0 and then PET-OMAD-S v1.0.0, corrected to this case's 35 PBEsol points, proposed the structures. From 17 unlike places it found 9 sites and traced 8 paths between sites, and 1 exchange with one surface atom, of which DFT followed the lowest if it came within about 0.6 eV of the hops. Every energy here is DFT's, but which sites a saddle joins, and the stability of each point in other directions, rest on that corrected potential.", "left_out": "The energies have no zero-point or thermal part, and no spin–orbit coupling. The cell is neutral, and the surface has no defects but those named."}, "known_errors": ["Against 5 measured barriers along steps, r²SCAN+rVV10's median error is 35% (0.27 eV), and against 10 measured Ehrlich–Schwoebel barriers it is 0.15 eV (120% of their mean size), with 0.68 eV the worst. PBEsol's are 39% and 136%, and RPBE's 30% and 98%. Always guessing the median measured value would err by 18% and 0.05 eV (44%), so both miss our marks. It was noticed afterwards that one measured descent probably counts from a trap at the step's brink. Counted so, r²SCAN+rVV10's median error falls to 0.10 eV (85%), which still misses. Real steps have kinks, at which descent can be easier. On flat faces, mostly of metals, r²SCAN+rVV10's barriers have a median error of 26% against 87 measurements, which misses our mark of 20%.", "Against 26 measured adsorption energies of metal atoms, nearly all on metals, r²SCAN+rVV10's median error is 26% (0.53 eV; always guessing the measured median gives 15%), and it binds too strongly in 21. That misses our mark of 10%.", "A harder search from other starts, begun on another potential, was made for 7 random cases of this sort (1 slower one had not ended, and may do worse). It changed none of 27 barriers by over 0.03 eV, and 1 more had a value in only one of the searches. Rearranged structures are only met by chance, and it met one over 0.1 eV below the usual search's lowest in none of those cases.", "In 4 random cases at steps, one more layer with a finer k-mesh and more vacuum changed barriers by a mean of 0.02 eV (4% of their mean size) and at most 0.05 eV, and adsorption energies by a mean of 0.01 eV (1% or less of their mean size) and at most 0.01 eV. It changed one case's Ehrlich–Schwoebel barriers by more, from +0.09 to -0.06 eV by a hop, and from -0.07 to -0.16 by exchange. Wider terraces weren't tried. "], "meanings": "An adsorption energy is from the clean slab and the free atom, and is negative where the atom binds. The terrace's hop runs along the step, between the first and second rows behind the edge's own. A barrier for descending counts from the lowest site at the brink, or from the terrace's if the brink has none. An Ehrlich–Schwoebel barrier is the descent's saddle less that of the terrace's hop. In an exchange the adatom takes the place of an atom of the edge, and pushes it out to the step's foot. Exchange on the terrace and along the foot isn't covered, though on some (100) faces it is the terrace's easier move.", "doubts": ["Some of these results are doubtful; see the notes after them."], "energies_eV": {"barrier for hopping on the terrace": {"PBEsol": 0.515, "r²SCAN+rVV10": 0.529, "RPBE": 0.484}, "barrier for hopping along the step's foot": {"PBEsol": 0.684, "r²SCAN+rVV10": 0.708, "RPBE": 0.636}, "barrier for descending by exchange": {"PBEsol": 0.571, "r²SCAN+rVV10": 0.477, "RPBE": 0.488}, "adsorption energy at the step's foot": {"PBEsol": -9.231, "r²SCAN+rVV10": -8.61, "RPBE": -7.656}}, "agreement_between_methods": ["The barrier for hopping along the step's foot spans 0.072 eV among these 3 methods, or 11% of their mean size.", "The adsorption energy at the step's foot spans 1.575 eV among these 3 methods, or 19% of their mean size.", "Of descent by a hop and descent by exchange, descent by a hop is lower in RPBE, while descent by exchange is lower in PBEsol, while the two lie within 0.02 eV in r²SCAN+rVV10.", "They agree on the sign of each energy that more than one of them gives."], "rates_per_second": {"about": "At 25, 100, 250 and 400 °C, for crossing one copy of that saddle from the site that its barrier counts from, by transition-state theory with no tunnelling or recrossing. Every method takes PBEsol's prefactors, which treat the adatom alone, on a held slab, as a quantum harmonic oscillator. The prefactors haven't been checked against measurements, and an error of 0.1 eV in a barrier changes a rate 49-fold at 25 °C and 5.6-fold at 400 °C.", "hopping on the terrace": {"prefactor": "2.1e12, 2.1e12, 2.1e12, 2.1e12 (from vibrations of 2.5, 2.6 and 5.6 THz at the site, and 3.1 and 5.5 THz across the saddle)", "PBEsol": "4.2e3, 2.4e5, 2.3e7, 3.0e8", "r²SCAN+rVV10": "2.4e3, 1.5e5, 1.7e7, 2.3e8", "RPBE": "1.4e4, 6.2e5, 4.6e7, 5.0e8", "fastest_over_slowest": "5.8, 4.1, 2.7, 2.2"}, "hopping along the step's foot": {"prefactor": "1.7e12, 1.7e12, 1.7e12, 1.7e12 (from vibrations of 2.2, 2.9 and 4.8 THz at the site, and 4.1 and 4.2 THz across the saddle)", "PBEsol": "4.8e0, 1.0e3, 4.5e5, 1.3e7", "r²SCAN+rVV10": "1.9e0, 4.8e2, 2.6e5, 8.7e6", "RPBE": "3.1e1, 4.5e3, 1.3e6, 3.0e7", "fastest_over_slowest": "16, 9.4, 4.9, 3.5"}, "descending by a hop": {"prefactor": "2.1e12, 2.1e12, 2.1e12, 2.1e12 (assumed to be that for hopping on the terrace, so these rates may be tenfold off or more)", "PBEsol": "4.1e-1, 1.5e2, 1.2e5, 5.0e6", "r²SCAN+rVV10": "1.0e4, 4.8e5, 3.9e7, 4.4e8", "RPBE": "1.5e6, 2.6e7, 6.6e8, 4.0e9", "fastest_over_slowest": "3.6e6, 1.7e5, 5.5e3, 8.0e2"}, "descending by exchange": {"prefactor": "2.1e12, 2.1e12, 2.1e12, 2.1e12 (assumed to be that for hopping on the terrace, so these rates may be tenfold off or more)", "PBEsol": "4.7e2, 4.1e4, 6.7e6, 1.1e8", "r²SCAN+rVV10": "1.8e4, 7.7e5, 5.4e7, 5.7e8", "RPBE": "1.2e4, 5.5e5, 4.2e7, 4.7e8", "fastest_over_slowest": "39, 19, 8, 5.1"}}, "sites_and_saddles_in_PBEsol": {"terrace site": {"nearest_neighbours_A": "2 Ru at 2.38, 1 Ru at 2.41", "distance_beyond_the_edge's_row_A": -3.78, "height_over_the_edge's_row_A": 1.82, "most_displaced_atom_of_the_slab": "Ru, by 0.13 Å", "adatom's_Bader_charge_e": 0.8, "adatom's_Hirshfeld_moment_muB": 0.0, "change_in_the_work_function_eV": -0.48, "atoms_around_the_adatom_A": "Ta 0.00 0.00 0.00; Ru -1.42 -0.42 -1.86; Ru 1.42 -0.42 -1.86; Ru 0.00 2.02 -1.32; Ru 0.00 -2.65 -2.41; Ru 2.70 1.94 -1.39; Ru -2.70 1.94 -1.39; Ru 0.00 0.86 -3.76"}, "saddle on the terrace": {"energy_over_the_terrace_site_eV": 0.515, "nearest_neighbours_A": "1 Ru at 2.30, 1 Ru at 2.33, 1 Ru at 2.63", "distance_beyond_the_edge's_row_A": -3.24, "height_over_the_edge's_row_A": 1.82, "most_displaced_atom_of_the_slab": "Ru, by 0.15 Å", "adatom's_Bader_charge_e": 0.79, "adatom's_Hirshfeld_moment_muB": 0.0, "change_in_the_work_function_eV": -0.48, "adatom's_rough_share_of_the_motion_along_the_path": 0.89, "atoms_around_the_adatom_A": "Ta 0.00 0.00 0.00; Ru 0.47 -1.02 -2.01; Ru -1.02 1.51 -1.45; Ru 1.73 1.40 -1.40; Ru -2.28 -0.91 -1.98; Ru 0.39 3.60 -1.04; Ru 3.12 -0.90 -2.02; Ru -0.94 0.34 -3.86; Ru -0.95 -3.18 -2.55"}, "site at the brink": {"energy_over_the_terrace_site_eV": 0.199, "nearest_neighbours_A": "1 Ru at 2.36, 2 Ru at 2.39", "distance_beyond_the_edge's_row_A": -1.41, "height_over_the_edge's_row_A": 1.81, "most_displaced_atom_of_the_slab": "Ru, by 0.13 Å", "adatom's_Bader_charge_e": 0.78, "adatom's_Hirshfeld_moment_muB": 0.0, "change_in_the_work_function_eV": -0.47, "atoms_around_the_adatom_A": "Ta 0.00 0.00 0.00; Ru 0.00 1.89 -1.41; Ru -1.43 -0.46 -1.86; Ru 1.43 -0.46 -1.86; Ru -2.72 1.78 -1.42; Ru 2.72 1.78 -1.42; Ru 0.00 -2.69 -2.41; Ru 0.00 0.82 -3.74"}, "saddle of the descent by a hop": {"energy_over_the_terrace_site_eV": 0.951, "nearest_neighbours_A": "1 Ru at 2.34, 1 Ru at 2.64, 1 Ru at 2.65, 1 Ru at 2.68, 1 Ru at 2.69, 2 Ru at 2.73", "distance_beyond_the_edge's_row_A": 0.09, "height_over_the_edge's_row_A": 0.12, "most_displaced_atom_of_the_slab": "Ru, by 2.42 Å, with its neighbours 1 Ru at 2.25, 1 Ta at 2.34 Å", "adatom's_Bader_charge_e": 1.12, "adatom's_Hirshfeld_moment_muB": 0.0, "cell's_moment_muB": 0.39, "change_in_the_work_function_eV": -0.22, "adatom's_rough_share_of_the_motion_along_the_path": 0.01, "atoms_around_the_adatom_A": "Ta 0.00 0.00 0.00; Ru -1.57 0.54 1.65; Ru -0.07 -1.02 -2.43; Ru 1.32 1.30 -1.90; Ru -1.42 1.29 -1.87; Ru 2.69 -0.08 -0.12; Ru -1.41 -2.27 -0.57; Ru 1.33 -2.31 -0.61; Ru -2.87 -0.06 -0.09; Ru 2.63 -1.03 -2.42; Ru -2.73 -1.03 -2.43; Ru -0.05 3.52 -1.45"}, "saddle of the descent by exchange": {"energy_over_the_terrace_site_eV": 0.769, "nearest_neighbours_A": "1 Ru at 2.27, 2 Ru at 2.44", "distance_beyond_the_edge's_row_A": -0.74, "height_over_the_edge's_row_A": 1.31, "most_displaced_atom_of_the_slab": "Ru, by 1.17 Å, with its neighbours 1 Ta at 2.27 Å", "adatom's_Bader_charge_e": 0.87, "adatom's_Hirshfeld_moment_muB": 0.0, "change_in_the_work_function_eV": -0.37, "adatom's_rough_share_of_the_motion_along_the_path": 0.38, "atoms_around_the_adatom_A": "Ta 0.00 0.00 0.00; Ru 0.00 2.14 -0.77; Ru 1.42 -1.22 -1.57; Ru -1.42 -1.22 -1.57; Ru 2.68 1.05 -1.08; Ru -2.68 1.05 -1.08; Ru 0.00 0.08 -3.38; Ru 1.35 2.38 -2.89; Ru -1.35 2.38 -2.89; Ru 0.00 -3.44 -2.09"}, "site at the step's foot": {"nearest_neighbours_A": "1 Ru at 2.43, 2 Ru at 2.51, 2 Ru at 2.69", "distance_beyond_the_edge's_row_A": 2.34, "height_over_the_edge's_row_A": -0.13, "most_displaced_atom_of_the_slab": "Ru, by 0.10 Å", "adatom's_Bader_charge_e": 0.9, "adatom's_Hirshfeld_moment_muB": 0.0, "change_in_the_work_function_eV": -0.19, "atoms_around_the_adatom_A": "Ta 0.00 0.00 0.00; Ru 0.00 -1.02 -2.21; Ru 1.39 1.30 -1.63; Ru -1.39 1.30 -1.63; Ru 1.36 -2.29 -0.34; Ru -1.37 -2.29 -0.34; Ru 2.70 -0.96 -2.10; Ru -2.71 -0.96 -2.10; Ru 0.00 3.60 -1.19; Ru 0.00 1.01 -3.89"}, "saddle along the step's foot": {"energy_over_the_terrace_site_eV": -0.166, "nearest_neighbours_A": "1 Ru at 2.34, 1 Ru at 2.35, 2 Ru at 2.65", "distance_beyond_the_edge's_row_A": 2.18, "height_over_the_edge's_row_A": -0.05, "most_displaced_atom_of_the_slab": "Ru, by 0.21 Å", "adatom's_Bader_charge_e": 0.88, "adatom's_Hirshfeld_moment_muB": 0.0, "change_in_the_work_function_eV": -0.23, "adatom's_rough_share_of_the_motion_along_the_path": 0.94, "atoms_around_the_adatom_A": "Ta 0.00 0.00 0.00; Ru 0.00 -2.32 -0.32; Ru 0.00 1.56 -1.76; Ru 1.36 -0.81 -2.13; Ru -1.36 -0.81 -2.13; Ru 2.71 -2.16 -0.39; Ru -2.71 -2.16 -0.39; Ru 2.70 1.47 -1.72; Ru -2.70 1.47 -1.72; Ru 0.00 -3.11 -2.74"}}, "clean_surface": {"work_function_eV": {"PBEsol": 4.85, "r²SCAN+rVV10": 4.81, "RPBE": 4.54}, "largest_Hirshfeld_moment_of_an_atom_muB": {"PBEsol": 0.0, "r²SCAN+rVV10": 0.88, "RPBE": 0.0}}, "free_atom": {"moment_muB": {"PBEsol": 3.0, "r²SCAN+rVV10": 3.0, "RPBE": 3.0}}, "notes_on_the_results": {"doubts": ["For the terrace site, the program warned in r²SCAN+rVV10 that it couldn't confirm the electronic state as the lowest.", "The clean slab is magnetic in r²SCAN+rVV10 (up to 0.88 μB on an atom), but not in PBEsol and RPBE. That magnetism may be an error of the functional, which its values then carry."]}, "run_times": ["r²SCAN+rVV10 relaxation of a bulk metal in the DFT code (2 atoms): 12 s on 8 vCPUs (AMD EPYC).", "r²SCAN+rVV10 relaxation of a clean slab (108 atoms): 201 s on one H100.", "PBEsol relaxation of a bulk metal in the DFT code (2 atoms): 8 s on 8 vCPUs (AMD EPYC).", "PBEsol relaxation of a clean slab, 2 runs (108 atoms): 13 to 35 s each on one H100.", "search for sites and paths on the learned potential PET-MAD-S v1.6.0 (109 atoms): 688 s on 8 vCPUs (Intel Xeon).", "PBEsol single points that steer the search in the DFT code, 9 runs (109 atoms): 10 to 24 s each on one H100.", "search for sites and paths on the learned potential PET-OMAD-S v1.0.0, corrected to the DFT points so far, 4 runs (109 atoms): 217 to 623 s each on 8 vCPUs (AMD EPYC, Intel Xeon).", "PBEsol points that settle a minimum, and its search for lower states, in the DFT code, 3 runs (109 atoms): 37 to 50 s each on one H100.", "PBEsol points that settle a saddle, and its search for lower states, in the DFT code, 4 runs (109 atoms): 44 to 61 s each on one H100.", "PBEsol single point of a clean slab, with the search for lower states, in the DFT code (108 atoms): 27 s on one H100.", "PBEsol states of a free atom in the DFT code (1 atoms): 16 s on 8 vCPUs (AMD EPYC).", "PBEsol single points for the adatom's vibrations in the DFT code, 4 runs (109 atoms): 26 to 29 s each on one H100.", "r²SCAN+rVV10 single point of a clean slab, with the search for lower states, in the DFT code (108 atoms): 150 s on one H100.", "r²SCAN+rVV10 states of a free atom in the DFT code (1 atoms): 49 s on 8 vCPUs (AMD EPYC).", "r²SCAN+rVV10 points that settle a minimum, and its search for lower states, in the DFT code, 3 runs (109 atoms): 218 to 351 s each on one H100.", "r²SCAN+rVV10 points that settle a saddle, and its search for lower states, in the DFT code, 4 runs (109 atoms): 184 to 659 s each on one H100.", "RPBE relaxation of a bulk metal in the DFT code (2 atoms): 8 s on 8 vCPUs (AMD EPYC).", "RPBE relaxation of a clean slab, 2 runs (108 atoms): 15 to 30 s each on one H100.", "RPBE single point of a clean slab, with the search for lower states, in the DFT code (108 atoms): 28 s on one H100.", "RPBE states of a free atom in the DFT code (1 atoms): 17 s on 8 vCPUs (AMD EPYC).", "RPBE points that settle a minimum, and its search for lower states, in the DFT code, 3 runs (109 atoms): 37 to 60 s each on one H100.", "RPBE points that settle a saddle, and its search for lower states, in the DFT code, 4 runs (109 atoms): 45 to 106 s each on one H100."]}